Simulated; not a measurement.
{"series": "Ions by the loss of nPr from Si(nPr)Clₙ, in the gas", "what_changes": "the number of Cl ligands, n", "about": "These values are gathered from the members' own records, and the series may have further members that aren't given here. A pair of members is compared in the methods that have both. The methods disagree on it if two put it in opposite orders, each by more than any stated margin, and it's otherwise too close to tell if one is within that margin. Signs are counted likewise. A percentage is null where the mean size is within the margin. Agreement between methods doesn't show that they're right.", "quantities": [{"quantity": "the threshold at 0 K of dissociative attachment, with the electron on what is lost, in eV", "methods_and_checks": ["A threshold is the least energy that an electron has to bring for the parts at rest, with no barrier or resonance calculated, and a negative one means that the step gives out energy. Single points in PySCF, in a triple-zeta basis with diffuse functions (quadruple zeta for CCSD(T)), on ωB97X-D3(BJ) structures, with a shared spin–orbit shift and, unless the value is vertical, zero-point energy. A member may never have been made. Each ion has the lowest form that any start reached. Other isomers weren't searched for, and may lie lower. Thresholds of attachment aren't checked against measurements."], "members": [{"member": "e⁻ + Si(nPr) → Si + nPr⁻", "ωB97M-V": 2.94, "PBE0-D3(BJ)": 2.99, "r²SCAN-D4": 2.86, "B2GP-PLYP-D3(BJ)": 2.91, "CCSD(T)": 2.83}, {"member": "e⁻ + Si(nPr)Cl → SiCl + nPr⁻", "ωB97M-V": 3.1, "PBE0-D3(BJ)": 3.04, "r²SCAN-D4": 2.91, "B2GP-PLYP-D3(BJ)": 3.04, "CCSD(T)": 3.0}, {"member": "e⁻ + Si(nPr)Cl2 → SiCl2 + nPr⁻", "ωB97M-V": 1.85, "PBE0-D3(BJ)": 2.21, "r²SCAN-D4": 2.2, "B2GP-PLYP-D3(BJ)": 2.07, "CCSD(T)": 1.93}, {"member": "e⁻ + Si(nPr)Cl3 → SiCl3 + nPr⁻", "ωB97M-V": 4.03, "PBE0-D3(BJ)": 3.91, "r²SCAN-D4": 3.74, "B2GP-PLYP-D3(BJ)": 3.97, "CCSD(T)": 3.96}], "agreement": {"margin": 0.05, "all methods": {"on_each_member's_sign": {"agree": 4, "disagree": 0}, "on_each_pair's_order": {"agree": 5, "disagree": 0, "too_close_to_tell": 1}}, "PBE0-D3(BJ) against ωB97M-V": {"on_each_member's_sign": {"agree": 4, "disagree": 0}, "on_each_pair's_order": {"agree": 5, "disagree": 0, "too_close_to_tell": 1}, "mean_difference": 0.0575, "mean_absolute_difference_as_percent_of_the_mean_size": 4.9, "mean_absolute_difference_in_changes_between_members_as_percent_of_their_mean_size": 23.1}, "r²SCAN-D4 against ωB97M-V": {"on_each_member's_sign": {"agree": 4, "disagree": 0}, "on_each_pair's_order": {"agree": 5, "disagree": 0, "too_close_to_tell": 1}, "mean_difference": -0.0525, "mean_absolute_difference_as_percent_of_the_mean_size": 7.6, "mean_absolute_difference_in_changes_between_members_as_percent_of_their_mean_size": 30.3}, "B2GP-PLYP-D3(BJ) against ωB97M-V": {"on_each_member's_sign": {"agree": 4, "disagree": 0}, "on_each_pair's_order": {"agree": 6, "disagree": 0}, "mean_difference": 0.0175, "mean_absolute_difference_as_percent_of_the_mean_size": 3.1, "mean_absolute_difference_in_changes_between_members_as_percent_of_their_mean_size": 13.0}, "CCSD(T) against ωB97M-V": {"on_each_member's_sign": {"agree": 4, "disagree": 0}, "on_each_pair's_order": {"agree": 6, "disagree": 0}, "mean_difference": -0.05, "mean_absolute_difference_as_percent_of_the_mean_size": 3.0, "mean_absolute_difference_in_changes_between_members_as_percent_of_their_mean_size": 9.0}}}, {"quantity": "the threshold at 0 K of dissociative ionisation, in eV", "methods_and_checks": ["A threshold is the least energy that an electron has to bring for the parts at rest, with no barrier or resonance calculated, and a negative one means that the step gives out energy. Single points in PySCF, in a triple-zeta basis with diffuse functions (quadruple zeta for CCSD(T)), on ωB97X-D3(BJ) structures, with a shared spin–orbit shift and, unless the value is vertical, zero-point energy. A member may never have been made. Each ion has the lowest form that any start reached. Other isomers weren't searched for, and may lie lower. The check that follows covers only the members that are marked as within it. On 16 measured thresholds of dissociative ionisation (of halomethanes, three hydrides and three carbonyls), ωB97M-V is off by a mean of 0.25 eV (2.1%), which passes the limit of 3% that was set beforehand, as do its trends."], "members": [{"member": "e⁻ + Si(nPr) → Si⁺ + nPr + 2 e⁻", "ωB97M-V": 10.76, "PBE0-D3(BJ)": 11.0, "r²SCAN-D4": 10.95, "B2GP-PLYP-D3(BJ)": 10.77, "CCSD(T)": 10.92}, {"member": "e⁻ + Si(nPr)Cl → SiCl⁺ + nPr + 2 e⁻", "ωB97M-V": 10.15, "PBE0-D3(BJ)": 10.31, "r²SCAN-D4": 10.18, "B2GP-PLYP-D3(BJ)": 10.18, "CCSD(T)": 10.28}, {"member": "e⁻ + Si(nPr)Cl2 → SiCl2⁺ + nPr + 2 e⁻", "ωB97M-V": 11.4, "PBE0-D3(BJ)": 11.49, "r²SCAN-D4": 11.32, "B2GP-PLYP-D3(BJ)": 11.44, "CCSD(T)": 11.53}, {"member": "e⁻ + Si(nPr)Cl3 → SiCl3⁺ + nPr + 2 e⁻", "ωB97M-V": 11.71, "PBE0-D3(BJ)": 11.68, "r²SCAN-D4": 11.5, "B2GP-PLYP-D3(BJ)": 11.67, "CCSD(T)": 11.77}], "agreement": {"margin": 0.05, "all methods": {"on_each_member's_sign": {"agree": 4, "disagree": 0}, "on_each_pair's_order": {"agree": 6, "disagree": 0}}, "PBE0-D3(BJ) against ωB97M-V": {"on_each_member's_sign": {"agree": 4, "disagree": 0}, "on_each_pair's_order": {"agree": 6, "disagree": 0}, "mean_difference": 0.115, "mean_absolute_difference_as_percent_of_the_mean_size": 1.2, "mean_absolute_difference_in_changes_between_members_as_percent_of_their_mean_size": 16.5}, "r²SCAN-D4 against ωB97M-V": {"on_each_member's_sign": {"agree": 4, "disagree": 0}, "on_each_pair's_order": {"agree": 6, "disagree": 0}, "mean_difference": -0.0175, "mean_absolute_difference_as_percent_of_the_mean_size": 1.2, "mean_absolute_difference_in_changes_between_members_as_percent_of_their_mean_size": 24.6}, "B2GP-PLYP-D3(BJ) against ωB97M-V": {"on_each_member's_sign": {"agree": 4, "disagree": 0}, "on_each_pair's_order": {"agree": 6, "disagree": 0}, "mean_difference": 0.01, "mean_absolute_difference_as_percent_of_the_mean_size": 0.3, "mean_absolute_difference_in_changes_between_members_as_percent_of_their_mean_size": 4.9}, "CCSD(T) against ωB97M-V": {"on_each_member's_sign": {"agree": 4, "disagree": 0}, "on_each_pair's_order": {"agree": 6, "disagree": 0}, "mean_difference": 0.12, "mean_absolute_difference_as_percent_of_the_mean_size": 1.1, "mean_absolute_difference_in_changes_between_members_as_percent_of_their_mean_size": 5.6}}}, {"quantity": "the threshold at 0 K of dissociative attachment, with the electron on what remains, in eV", "methods_and_checks": ["A threshold is the least energy that an electron has to bring for the parts at rest, with no barrier or resonance calculated, and a negative one means that the step gives out energy. Single points in PySCF, in a triple-zeta basis with diffuse functions (quadruple zeta for CCSD(T)), on ωB97X-D3(BJ) structures, with a shared spin–orbit shift and, unless the value is vertical, zero-point energy. A member may never have been made. Each ion has the lowest form that any start reached. Other isomers weren't searched for, and may lie lower. Thresholds of attachment aren't checked against measurements."], "members": [{"member": "e⁻ + Si(nPr) → Si⁻ + nPr", "ωB97M-V": 1.58, "PBE0-D3(BJ)": 1.36, "r²SCAN-D4": 1.13, "B2GP-PLYP-D3(BJ)": 1.52, "CCSD(T)": 1.41}, {"member": "e⁻ + Si(nPr)Cl → SiCl⁻ + nPr", "ωB97M-V": 1.92, "PBE0-D3(BJ)": 1.56, "r²SCAN-D4": 1.33, "B2GP-PLYP-D3(BJ)": 1.74, "CCSD(T)": 1.75}, {"member": "e⁻ + Si(nPr)Cl2 → SiCl2⁻ + nPr", "ωB97M-V": 0.7, "PBE0-D3(BJ)": 0.73, "r²SCAN-D4": 0.64, "B2GP-PLYP-D3(BJ)": 0.77, "CCSD(T)": 0.75}, {"member": "e⁻ + Si(nPr)Cl3 → SiCl3⁻ + nPr", "ωB97M-V": 0.93, "PBE0-D3(BJ)": 0.93, "r²SCAN-D4": 0.84, "B2GP-PLYP-D3(BJ)": 0.99, "CCSD(T)": 1.02}], "agreement": {"margin": 0.05, "all methods": {"on_each_member's_sign": {"agree": 4, "disagree": 0}, "on_each_pair's_order": {"agree": 6, "disagree": 0}}, "PBE0-D3(BJ) against ωB97M-V": {"on_each_member's_sign": {"agree": 4, "disagree": 0}, "on_each_pair's_order": {"agree": 6, "disagree": 0}, "mean_difference": -0.137, "mean_absolute_difference_as_percent_of_the_mean_size": 11.9, "mean_absolute_difference_in_changes_between_members_as_percent_of_their_mean_size": 32.3}, "r²SCAN-D4 against ωB97M-V": {"on_each_member's_sign": {"agree": 4, "disagree": 0}, "on_each_pair's_order": {"agree": 6, "disagree": 0}, "mean_difference": -0.297, "mean_absolute_difference_as_percent_of_the_mean_size": 23.2, "mean_absolute_difference_in_changes_between_members_as_percent_of_their_mean_size": 45.2}, "B2GP-PLYP-D3(BJ) against ωB97M-V": {"on_each_member's_sign": {"agree": 4, "disagree": 0}, "on_each_pair's_order": {"agree": 6, "disagree": 0}, "mean_difference": -0.0275, "mean_absolute_difference_as_percent_of_the_mean_size": 7.2, "mean_absolute_difference_in_changes_between_members_as_percent_of_their_mean_size": 20.2}, "CCSD(T) against ωB97M-V": {"on_each_member's_sign": {"agree": 4, "disagree": 0}, "on_each_pair's_order": {"agree": 6, "disagree": 0}, "mean_difference": -0.05, "mean_absolute_difference_as_percent_of_the_mean_size": 9.4, "mean_absolute_difference_in_changes_between_members_as_percent_of_their_mean_size": 23.2}}}]}